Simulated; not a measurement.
{"material": "amorphous SiO₂/largely crystalline HfO₂ with an oxide layer of 75% Al and 25% Po", "family": "dipole layers between amorphous silica and largely crystalline hafnia", "design": {"dopant": "Po", "codopant": "Al", "share": 75}, "added_cations_1e14_per_cm2": {"Al": 5.44, "Po": 1.81}, "method": "Learned potentials made this structure. NEP89 quenched the two films, and PET-MAD relaxed them, and then, with every mass set to 25 u, melted the middle of the stack at 5000 K, held it at 3200 K for 4.5 ps, cooled it to 1400 K in 9 ps and then to 100 K, and relaxed it. r²SCAN at 500 eV (PAW, Γ point, dipole correction) then relaxed it for up to 12 steps, towards 0.12 eV/Å. Atoms tagged 0 stayed where the potentials put them, and those tagged 2 moved as one body. The undoped stacks' and crystalline oxides' values were calculated beforehand in the DFT code, with the same PAW files. A threshold shift is the vacuum step of a blank, which is the same stack with a layer of HfO₂, less this stack's.", "check_against_measurements": "This method missed its check: for six elements, differences between mean shifts were 0.32 V off, where 0.25 was allowed and predicting no change gives 0.44. That supports a large change's direction, and not its size. The other quantities are unchecked. Measured with Al alone, in other stacks: +40 mV for each 10¹⁴/cm² (Suarez-Segovia et al., IEEE Electron Device Letters), and +0.12 V for 0.56 nm of its oxide (Zheng et al., IEEE Transactions on Electron Devices, 2022). No measured shift was compared for Po.", "limits": "There is no silicon channel, gate metal or fixed charge, and the layer was put at the interface by hand. The potentials have no explicit long-range electrostatics. PET-MAD's energies favour large dipoles more than r²SCAN's do, so it probably exaggerates differences between layers. The slab's free faces can set its gap. The melt's height is fixed by an assumed volume for each oxide, which the added thickness mostly repeats.", "note": "This is one small glass. Its step scatters from glass to glass by 0.6 to 1.2 V, depending on the layer, so only the mean of many is a prediction. A state's shares are as the DFT code divides it among the atoms, and another division would give other shares.", "zero_of_the_shifts": "The blank only adds HfO₂ to HfO₂, which should shift nothing, yet its vacuum step lies 0.26 ± 0.05 V from that of the stack with no layer, for an unknown cause. So the zero of these shifts is unsure by about that much, and those from the blank were mostly more negative than the measured ones.", "threshold_shift_of_all_cells_V": {"mean": -0.368, "standard_error": 0.079, "cells": 126, "mean_from_the_stack_with_no_layer": -0.106}, "r2SCAN": {"vacuum_step_hafnia_less_silica_eV": -0.852, "slab_gap_eV": 3.591, "highest_filled_state_shares": {"Si": 0.0, "O": 0.95, "Hf": 0.05, "Po": 0.0, "Al": 0.0}, "lowest_empty_state_shares": {"Si": 0.01, "O": 0.49, "Hf": 0.02, "Po": 0.45, "Al": 0.03}, "threshold_shift_V": -1.065, "largest_force_left_eV_per_angstrom": 0.025, "dopants": {"Al": {"effective_coordination_number": 3.91, "oxygen_bond_angstrom": 1.763, "share_of_its_oxygens_on_Si": 0.3, "share_of_its_oxygens_on_Hf": 0.5}, "Po": {"effective_coordination_number": 3.4, "oxygen_bond_angstrom": 2.099, "share_of_its_oxygens_on_Si": 0.14, "share_of_its_oxygens_on_Hf": 0.29}}, "Si_O_Si_bridges": 44, "oxygens_on_one_Si": 8, "O_O_bonds": 0}, "structure_from_the_learned_potentials": {"cell_angstrom": [10.5, 10.5, 29.0], "elements": "Si Si O O Si O Si O O O O O Si O O O Si O O O O Si O O Si O O O O O Si O O O O O O Si O O Si O O O Si O O O O O O Si O Si O O O Si O Si Si O Si Si Si Si Si O Si O Si O O O O Hf O Hf O O Hf O O Hf Hf Hf O Hf Hf O Hf O O O O O O O O Hf Hf O O O Hf Hf O Hf O O O O O Hf O O Hf Hf O O O Hf O O O O O Hf O O O Hf Hf O O O O Hf Hf Hf O O O O Po O O O O Al O O Al O O O O Po O Al Al O Al O Al", "tags": "111011001010100101001111001110011000111011100111001000000111101000000110222122221111121121111222212122212212221121122211112111211122212211212121111111111111111111111", "positions_angstrom": [[10.336, 7.693, 11.587], [1.263, 4.832, 11.695], [9.639, 7.742, 10.126], [8.092, 8.083, 7.96], [0.228, 2.771, 9.326], [9.116, 7.92, 12.622], [3.524, 4.917, 7.985], [3.116, 3.634, 7.041], [5.567, 9.456, 10.084], [4.098, 6.416, 5.494], [3.675, 2.85, 11.599], [0.769, 2.7, 6.064], [1.37, 9.856, 13.179], [2.774, 8.664, 6.464], [2.64, 6.227, 7.626], [7.629, 1.578, 9.947], [5.498, 5.743, 6.126], [0.6, 3.939, 10.453], [1.29, 6.825, 5.538], [4.812, 10.078, 6.058], [4.488, 7.789, 11.919], [3.967, 4.277, 10.855], [0.486, 6.241, 11.784], [3.594, 0.29, 11.074], [6.309, 0.128, 6.252], [5.06, 5.32, 7.632], [6.699, 8.971, 12.406], [2.846, 5.224, 11.567], [3.333, 4.263, 9.393], [6.863, 2.955, 7.695], [2.055, 2.389, 7.021], [5.122, 1.615, 9.436], [1.769, 0.943, 12.68], [10.346, 6.828, 7.879], [1.585, 2.335, 8.579], [8.13, 5.674, 8.973], [9.082, 1.163, 15.533], [8.815, 1.317, 11.013], [4.254, 1.285, 13.549], [6.619, 6.899, 6.07], [7.857, 3.675, 12.678], [8.782, 4.255, 13.85], [6.666, 7.107, 10.542], [3.594, 10.123, 8.493], [2.75, 7.057, 6.233], [7.819, 4.788, 11.48], [5.511, 4.767, 10.545], [8.766, 10.456, 11.91], [6.418, 1.572, 5.493], [9.166, 7.465, 5.638], [8.83, 2.484, 12.116], [3.431, 10.082, 6.886], [10.021, 4.987, 6.127], [7.791, 7.989, 6.352], [2.642, 0.963, 6.523], [6.151, 4.342, 5.518], [6.517, 0.387, 7.837], [5.806, 8.314, 11.211], [0.892, 8.905, 11.931], [4.487, 0.122, 9.742], [3.343, 1.388, 12.227], [9.66, 3.036, 8.048], [6.992, 5.542, 10.318], [9.029, 7.041, 8.799], [10.364, 6.546, 6.268], [6.956, 3.012, 6.062], [6.589, 1.735, 8.722], [8.534, 3.008, 5.666], [9.867, 3.431, 6.473], [10.178, 1.482, 10.159], [8.216, 9.228, 12.834], [7.341, 9.453, 5.799], [5.972, 7.519, 23.501], [8.364, 9.268, 21.494], [3.164, 0.518, 23.449], [5.721, 4.053, 17.382], [5.643, 2.268, 21.69], [9.781, 0.514, 21.979], [5.971, 0.519, 23.502], [3.115, 9.269, 21.492], [1.676, 6.176, 15.308], [4.678, 3.616, 15.368], [2.321, 0.64, 18.485], [3.257, 2.167, 19.333], [0.274, 4.161, 18.087], [7.116, 9.268, 23.079], [9.543, 7.522, 19.691], [8.118, 1.984, 19.45], [4.53, 7.518, 21.975], [2.052, 2.133, 15.302], [3.171, 9.528, 19.273], [9.403, 2.474, 18.008], [7.026, 7.741, 19.54], [5.643, 5.768, 21.689], [3.114, 2.269, 21.492], [0.722, 0.515, 23.505], [3.114, 5.771, 21.492], [3.998, 2.783, 17.568], [8.412, 4.019, 23.453], [8.296, 5.953, 19.346], [1.868, 5.765, 23.08], [5.972, 4.019, 23.503], [0.392, 9.267, 21.692], [6.796, 8.481, 16.956], [7.117, 5.767, 23.08], [1.867, 2.266, 23.079], [9.448, 5.805, 17.547], [7.116, 2.267, 23.08], [0.722, 4.016, 23.507], [3.163, 4.018, 23.448], [1.964, 4.577, 16.494], [4.146, 7.46, 19.732], [8.364, 2.269, 21.495], [8.65, 5.458, 15.46], [1.773, 3.549, 19.195], [3.164, 7.518, 23.451], [9.78, 7.516, 21.98], [4.531, 4.019, 21.975], [4.397, 0.551, 19.949], [9.455, 4.254, 19.787], [4.354, 5.736, 17.725], [3.118, 5.583, 19.35], [0.392, 5.766, 21.693], [6.812, 5.724, 17.992], [1.456, 8.623, 19.227], [3.131, 6.521, 14.12], [0.391, 2.266, 21.695], [5.612, 7.432, 18.148], [4.274, 4.037, 19.902], [4.283, 9.098, 17.564], [0.724, 7.516, 23.504], [1.869, 9.265, 23.079], [9.78, 4.016, 21.98], [9.531, 9.182, 17.239], [8.413, 7.518, 23.454], [8.413, 0.517, 23.452], [7.162, 0.366, 18.833], [8.349, 9.381, 19.154], [4.531, 0.52, 21.977], [0.405, 7.679, 17.97], [5.642, 9.269, 21.689], [9.488, 0.4, 19.91], [8.364, 5.77, 21.495], [6.496, 3.025, 13.207], [0.353, 2.511, 14.246], [1.722, 7.689, 16.503], [0.269, 9.992, 14.352], [7.211, 6.626, 14.933], [1.192, 4.119, 13.188], [8.707, 2.566, 16.418], [5.73, 0.975, 15.618], [2.762, 9.281, 13.764], [3.107, 3.296, 16.12], [10.27, 6.415, 14.929], [6.652, 3.146, 18.829], [7.398, 3.707, 16.202], [10.116, 3.639, 15.944], [4.103, 10.263, 15.745], [5.081, 8.665, 14.742], [3.87, 7.925, 13.511], [5.429, 2.339, 14.396], [8.092, 9.343, 14.503], [9.471, 9.967, 15.587], [1.247, 5.936, 18.712], [6.793, 8.263, 15.252]]}, "structure_after_r2SCAN": {"cell_angstrom": [10.5, 10.5, 29.0], "elements": "Si Si O O Si O Si O O O O O Si O O O Si O O O O Si O O Si O O O O O Si O O O O O O Si O O Si O O O Si O O O O O O Si O Si O O O Si O Si Si O Si Si Si Si Si O Si O Si O O O O Hf O Hf O O Hf O O Hf Hf Hf O Hf Hf O Hf O O O O O O O O Hf Hf O O O Hf Hf O Hf O O O O O Hf O O Hf Hf O O O Hf O O O O O Hf O O O Hf Hf O O O O Hf Hf Hf O O O O Po O O O O Al O O Al O O O O Po O Al Al O Al O Al", "tags": "111011001010100101001111001110011000111011100111001000000111101000000110222122221111121121111222212122212212221121122211112111211122212211212121111111111111111111111", "positions_angstrom": [[10.336, 7.842, 11.528], [1.285, 4.993, 11.606], [9.595, 7.829, 10.091], [8.092, 8.083, 7.96], [0.248, 2.844, 9.312], [9.135, 8.048, 12.59], [3.524, 4.917, 7.985], [3.116, 3.634, 7.041], [5.603, 9.552, 10.042], [4.098, 6.416, 5.494], [3.694, 2.968, 11.591], [0.769, 2.7, 6.064], [1.326, 10.067, 13.072], [2.774, 8.664, 6.464], [2.64, 6.227, 7.626], [7.624, 1.649, 9.946], [5.498, 5.743, 6.126], [0.622, 4.069, 10.378], [1.29, 6.825, 5.538], [4.812, 10.078, 6.058], [4.472, 7.947, 11.848], [3.979, 4.374, 10.831], [0.546, 6.42, 11.679], [3.606, 0.378, 11.058], [6.309, 0.128, 6.252], [5.06, 5.32, 7.632], [6.716, 9.044, 12.346], [2.876, 5.362, 11.495], [3.331, 4.256, 9.383], [6.863, 2.955, 7.695], [2.055, 2.389, 7.021], [5.111, 1.66, 9.404], [1.748, 1.132, 12.574], [10.346, 6.828, 7.879], [1.585, 2.335, 8.579], [8.13, 5.674, 8.973], [9.048, 1.5, 15.392], [8.824, 1.428, 10.995], [4.237, 1.419, 13.51], [6.619, 6.899, 6.07], [7.86, 3.796, 12.634], [8.772, 4.437, 13.777], [6.651, 7.176, 10.482], [3.594, 10.123, 8.493], [2.75, 7.057, 6.233], [7.821, 4.888, 11.435], [5.512, 4.846, 10.501], [8.777, 10.551, 11.835], [6.418, 1.572, 5.493], [9.166, 7.465, 5.638], [8.831, 2.586, 12.108], [3.431, 10.082, 6.886], [10.021, 4.987, 6.127], [7.791, 7.989, 6.352], [2.642, 0.963, 6.523], [6.151, 4.342, 5.518], [6.517, 0.387, 7.837], [5.818, 8.398, 11.153], [0.849, 9.096, 11.838], [4.481, 0.174, 9.721], [3.336, 1.505, 12.176], [9.66, 3.036, 8.048], [6.98, 5.61, 10.276], [9.029, 7.041, 8.799], [10.364, 6.546, 6.268], [6.956, 3.012, 6.062], [6.589, 1.735, 8.722], [8.534, 3.008, 5.666], [9.867, 3.431, 6.473], [10.202, 1.586, 10.182], [8.223, 9.35, 12.763], [7.341, 9.453, 5.799], [5.901, 7.944, 23.317], [8.293, 9.693, 21.31], [3.093, 0.943, 23.265], [5.672, 4.453, 17.208], [5.572, 2.694, 21.506], [9.71, 0.94, 21.796], [5.9, 0.944, 23.318], [3.044, 9.694, 21.308], [1.675, 6.519, 15.193], [4.636, 3.919, 15.163], [2.331, 1.032, 18.226], [3.204, 2.574, 19.147], [0.205, 4.529, 17.931], [7.044, 9.693, 22.895], [9.49, 7.924, 19.504], [8.015, 2.361, 19.291], [4.459, 7.944, 21.791], [2.043, 2.419, 15.196], [3.128, 9.935, 19.106], [9.305, 2.854, 17.867], [6.968, 8.12, 19.405], [5.572, 6.193, 21.505], [3.043, 2.694, 21.308], [0.651, 0.94, 23.321], [3.043, 6.197, 21.309], [3.968, 3.199, 17.403], [8.341, 4.444, 23.27], [8.244, 6.352, 19.175], [1.796, 6.19, 22.896], [5.9, 4.444, 23.319], [0.321, 9.692, 21.508], [6.763, 8.855, 16.827], [7.046, 6.193, 22.896], [1.796, 2.691, 22.896], [9.386, 6.179, 17.352], [7.045, 2.692, 22.896], [0.651, 4.441, 23.324], [3.091, 4.443, 23.264], [1.933, 4.907, 16.338], [4.087, 7.867, 19.564], [8.293, 2.694, 21.311], [8.651, 5.779, 15.303], [1.702, 3.92, 19.018], [3.093, 7.944, 23.267], [9.708, 7.941, 21.796], [4.46, 4.444, 21.792], [4.337, 0.968, 19.767], [9.405, 4.67, 19.613], [4.289, 6.152, 17.54], [3.058, 5.995, 19.172], [0.321, 6.191, 21.509], [6.754, 6.109, 17.841], [1.408, 9.042, 19.04], [3.175, 6.747, 14.042], [0.32, 2.692, 21.511], [5.563, 7.809, 18.012], [4.215, 4.458, 19.708], [4.247, 9.457, 17.42], [0.652, 7.941, 23.32], [1.797, 9.69, 22.895], [9.708, 4.441, 21.797], [9.486, 9.546, 17.088], [8.342, 7.944, 23.27], [8.342, 0.942, 23.268], [7.077, 0.744, 18.663], [8.276, 9.773, 19.004], [4.46, 0.945, 21.793], [0.359, 8.074, 17.816], [5.571, 9.694, 21.505], [9.41, 0.801, 19.721], [8.293, 6.195, 21.311], [6.489, 3.154, 13.128], [0.336, 2.769, 14.181], [1.672, 8.073, 16.335], [0.222, 10.277, 14.231], [7.2, 6.947, 14.805], [1.171, 4.312, 13.091], [8.657, 2.913, 16.266], [5.642, 1.284, 15.606], [2.699, 9.473, 13.67], [3.077, 3.637, 15.944], [10.28, 6.672, 14.718], [6.581, 3.545, 18.653], [7.363, 4.066, 16.058], [10.111, 3.94, 15.82], [4.052, 10.559, 15.636], [5.051, 8.977, 14.634], [3.872, 8.171, 13.437], [5.382, 2.564, 14.317], [8.076, 9.611, 14.397], [9.419, 10.301, 15.455], [1.184, 6.317, 18.525], [6.754, 8.574, 15.141]]}, "run_times": ["melt and quench of 2 cells with the learned potential PET-MAD, 64 runs (165 atoms): 3,810 to 7,407 s each on 4 vCPUs (AMD EPYC).", "r²SCAN relaxation, 127 runs (165 atoms): 298 to 1,766 s each on 16 vCPUs (AMD EPYC, Intel Xeon).", "HSE06 single point, 4 runs (165 atoms): 636 to 881 s each on 16 vCPUs (AMD EPYC, Intel Xeon)."]}